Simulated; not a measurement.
{"formula": "CoNi5Rh2", "space_group": "Pbam", "property": "relaxed structure and formation energy", "method": {"name": "r²SCAN", "program": "dft", "known_error": "On magnetic metals in our tests, it missed measured formation enthalpies by 0.08 eV per atom and volumes by 2% on average. Its competing phases and elements may have used any of our builds. Put on one zero, their energies agreed within 0.13 meV per atom in nine of ten, but about one magnetic run in fifty ended in another state."}, "notes": ["A learned potential took the relaxation's first steps, and DFT finished it. No distortion of lower symmetry was looked for, except any that an order of spins or orbitals brings, so the crystal may be unstable against one.", "The hull is built from a list of measured and predicted phases of these elements, in the same method. Most of those were relaxed by a learned potential and then loosely by DFT, which in a few left the potential's cell as it was.", "In our tests the cohesive energies of 22 transition metals missed by 0.4 eV per atom on average, and a compound carries its elements' errors in proportion.", "The states at the Fermi level are averaged over about 0.1 eV.", "A label such as Ni1 counts that element's sites, in the structure's order.", "The formation energy is relative to ferromagnetic fcc Co (lower in r²SCAN than its usual form), ferromagnetic fcc Ni and fcc Rh.", "Our list of phases has no other structure of this formula, so none was compared.", "r²SCAN puts the magnetic metals Cr, Fe and Co too low in energy beside many of their compounds, so one that has been made can seem unstable, most of all where that element is among its competing phases. In our tests, the formation energies of CoSb, Co₂P, Zr₂Co, HfCo₂, FeGe, FeSi and Cr₃Si lay about 0.1 to 0.2 eV per atom above measured ones, but those of Pt's alloys with Cr or Fe (CrPt₃, FePt, FePt₃ and Fe₃Pt) lay about as far below.", "The calculation leaves out spin–orbit coupling, which is strong on Rh, and can change or remove the moments, and with them the order and any gap.", "r²SCAN can give a metal moments that are too large, or that the real one lacks, and can choose the wrong order."], "structure": {"cell": {"a": 5.091, "b": 10.187, "c": 3.573}, "sites": [["Co", "2a", 0, 0, 0], ["Ni", "2c", 0, 0.5, 0], ["Ni", "4g", 0.0109, 0.2484, 0], ["Ni", "4h", 0.2421, 0.6265, 0.5], ["Rh", "4h", 0.2421, 0.8765, 0.5]], "relaxed_in": "r²SCAN", "before_relaxation": {"source": "a calculated one from the Alexandria database", "space_group": "Pbam", "cell": {"a": 5.141, "b": 10.288, "c": 3.607}, "sites": [["Co", "2a", 0, 0, 0], ["Ni", "2c", 0, 0.5, 0], ["Ni", "4g", 0.0059, 0.2482, 0], ["Ni", "4h", 0.2467, 0.6245, 0.5], ["Rh", "4h", 0.2456, 0.8753, 0.5]]}}, "values": {"formation_energy_eV_per_atom": -0.001, "energy_above_hull_meV_per_atom": 7, "cohesive_energy_eV_per_atom": 4.86, "band_gap_eV": 0.0, "states_at_fermi_level_per_eV_per_atom": 0.86, "unenhanced_sommerfeld_coefficient_mJ_per_K2_per_mol_of_atoms": 2.03, "density_g_per_cm3": 10.01, "volume_Å3_per_atom": 11.58, "magnetic_order": "ferromagnetic", "kind_of_order_is_decided_in_this_method": true, "net_moment_μB_per_formula_unit": 8.07, "dimensions_of_bonding": 3, "is_polar": false, "nearest_neighbours_Å": {"Co–Rh": 2.51, "Ni–Ni": 2.51}, "neighbours": {"Co": "4 Rh at 2.51 Å and 8 Ni (2 at 2.53, 2 at 2.55 and 4 at 2.56 Å) [cuboctahedron]", "Ni1": "6 Ni (4 at 2.52 and 2 at 2.56 Å), 2 Co at 2.55 Å and 4 Rh at 2.55 Å [cuboctahedron]", "Ni2": "7 Ni at 2.51 to 2.56 Å, 1 Co at 2.53 Å and 4 Rh at 2.54 Å [cuboctahedron]", "Ni3": "6 Ni (2 at 2.51, 2 at 2.52 and 2 at 2.54 Å), 4 Rh at 2.55 Å and 2 Co at 2.56 Å [cuboctahedron]", "Rh": "2 Co at 2.51 Å and 10 Ni (4 at 2.54 and 6 at 2.55 Å) [cuboctahedron]"}, "shortest_distances_of_other_pairs_Å": {"Rh–Rh": 3.52, "Co–Co": 3.57}, "lowest_mixture_of_other_formulas": [{"formula": "Ni4Rh", "space_group": "I4/m", "share_of_atoms": 0.734, "formation_energy_eV_per_atom": -0.002, "structure_is_from": "Alexandria"}, {"formula": "Co7Rh6", "space_group": "R-3m", "share_of_atoms": 0.223, "formation_energy_eV_per_atom": -0.029, "structure_is_from": "our own calculations"}, {"formula": "CoNi8", "space_group": "I4/mmm", "share_of_atoms": 0.042, "formation_energy_eV_per_atom": -0.007, "structure_is_from": "Alexandria"}], "energy_above_that_mixture_meV_per_atom": 7}, "run_times": {"relaxation_and_ground_state": ["The learned potential PET-OMat, first guess at the structure, which DFT may not use (16 atoms): 10 s on 4 vCPUs (Intel Xeon).", "r²SCAN single point, 2 runs (16 atoms): 34 s (240 k-points, light settings) and 58 s (60 k-points, spin-polarised) on 4 vCPUs (Intel Xeon).", "r²SCAN single point, 46 runs (spin-polarised): from 8 s (16 atoms, 240 k-points, light settings) to 99 s (32 atoms, 120 k-points, light settings) on 16 vCPUs, summing to 35 min.", "r²SCAN relaxation, 2 runs (16 atoms, 216 k-points, spin-polarised): 33 s (5 steps) and 66 s (6 steps) on 16 vCPUs (Intel Xeon).", "r²SCAN single point (16 atoms, 240 k-points, spin-polarised, light settings): 8.2 min on 16 vCPUs (Intel Xeon).", "r²SCAN single point with band energies (16 atoms, 480 k-points, bands at 228 k-points, spin-polarised): 1.9 min on 16 vCPUs (Intel Xeon).", "Together these used 13 vCPU-hours."]}}